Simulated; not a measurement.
{"formula": "CuRuO3", "space_group": "Im-3", "property": "electric field gradients and quadrupole couplings", "method": {"name": "r²SCAN+U (U = 3 eV on Cu)", "program": "dft", "known_error": "In our tests on 74 crystals, none a known magnet or with a U, 83 quadrupole couplings lay typically 10% from the measured ones, but small ones can be far off, and in four salts with nearly degenerate d orbitals Fe's Mössbauer splittings were mostly 1.6 to 3 times too large."}, "notes": ["The gradients are for atoms at rest. Vzz is the tensor's principal value of largest size. A coupling is the size of eQVzz/h, for the isotope's tabulated quadrupole moment Q (Stone, IAEA, INDC(NDS)-0833, 2021). A site's number counts its element's sites in the structure's order.", "The gradients are those of the magnetic state, whose order, uneven filling of the orbitals or slight distortion can give a site a gradient or an asymmetry that the structure's symmetry forbids. Where it makes a site's atoms differ, the largest is given. An NQR line leaves out the hyperfine field of that order, which would split it.", "The remaining notes are on the crystal's structure and ground state.", "r²SCAN+U can choose the wrong magnetic order, or give one to a crystal that really has none."], "caution": "Some of these results are doubtful; see the notes after them.", "structure": {"cell": {"a": 7.389}, "sites": [["Cu", "2a", 0, 0, 0], ["Cu", "6b", 0, 0.5, 0.5], ["Ru", "8c", 0.25, 0.25, 0.25], ["O", "24g", 0, 0.1769, 0.3094]], "relaxed_in": "r²SCAN+U (U = 3 eV on Cu)", "starting_structure": "a calculated one from the Open Quantum Materials Database"}, "values": {"sites": {"Cu1": {"Vzz_1e21_V_per_m2": 0.0}, "Cu2": {"Vzz_1e21_V_per_m2": -8.03, "asymmetry": 0.21, "Vzz_axis": "along ⟨100⟩", "isotope": "63Cu", "quadrupole_coupling_size_MHz": 42.7, "highest_NQR_line_MHz": 21.5}, "Ru": {"Vzz_1e21_V_per_m2": -0.92, "asymmetry": 0.0, "isotope": "101Ru", "quadrupole_coupling_size_MHz": 10.2, "highest_NQR_line_MHz": 3.07}, "O": {"Vzz_1e21_V_per_m2": -8.02, "asymmetry": 0.46, "isotope": "17O", "quadrupole_coupling_size_MHz": 4.96, "highest_NQR_line_MHz": 1.43}}}, "ground_state": {"method": "r²SCAN+U", "program": "dft", "energy_above_hull_meV_per_atom": 89, "magnetic_order": "ferrimagnetic"}, "notes_on_the_results": {"notes": ["By Löwdin's projections, Cu2's d orbitals hold 9.31 electrons, and dxy + dx²−y² − (dxz + dyz)/2 − dz² is −0.59, with z along the axis of Vzz. These counts move charge from anions to cations, so they compare only between sites with like neighbours, and to about 0.03 electron. A positive imbalance makes Vzz more positive, but uneven p orbitals, which aren't counted, often outweigh it.", "At Ru and O, a coarser mesh of k-points may change the gradient by up to a quarter, or by 0.04 × 10²¹ V/m² where it is small.", "The remaining notes are on the crystal's structure and ground state.", "The electrons with a U may settle in several states, and this is the lowest that a search found in this cell.", "The crystal comes out as a metal with its U, which suits insulators: a U favours moments, and an order of charges or orbitals that would open a gap can be missed.", "The ground state leaves out spin–orbit coupling, which is strong on Ru, and can change or remove the moments, and with them the order and any gap."]}, "run_times": {"this_property": ["r²SCAN+U single point with electric field gradients, 2 runs (20 atoms, spin-polarised): 20 s (8×8×8 k-mesh) and 30 s (864 k-points) on 16 vCPUs (AMD EPYC).", "r²SCAN+U single point (20 atoms, 8×8×8 k-mesh, spin-polarised): 25 s on 16 vCPUs (AMD EPYC).", "Together these used 20 vCPU-minutes."]}}